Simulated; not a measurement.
{"formula": "YIr4Ge6", "space_group": "I-42m", "property": "relaxed structure and formation energy", "method": {"name": "r²SCAN", "program": "our DFT code", "known_error": "On alloys and other crystals with few anions or none in our tests, it missed measured formation enthalpies by 0.05 eV per atom and volumes by 1.5% on average. Its competing phases and elements may have used any of our builds. Put on one zero, their energies agreed within 0.13 meV per atom in nine of ten, but about one magnetic run in fifty ended in another state."}, "notes": ["A learned potential took the relaxation's first steps, and DFT finished it. No distortion of lower symmetry was looked for, except any that an order of spins or orbitals brings, so the crystal may be unstable against one.", "The values with spin–orbit coupling rest on a further run, with no atom moved. All the others leave it out. In our tests on six compounds, our DFT code and VASP differed by 0.01 eV per atom on average in the coupling's effect on the formation energy.", "The hull is built from a list of measured and predicted phases of these elements, in the same method. Most of those were relaxed by a learned potential and then loosely by DFT, which in a few left the potential's cell as it was.", "In our tests the cohesive energies of 22 transition metals missed by 0.4 eV per atom on average, and a compound carries its elements' errors in proportion.", "The states at the Fermi level are averaged over about 0.1 eV.", "A label such as Ge1 counts that element's sites, in the structure's order.", "The formation energy is relative to hcp Y (ferromagnetic in r²SCAN, unlike the real metal; the moments lower that metal by about 40 meV per Y atom), fcc Ir and diamond Ge.", "Our list of phases has no other structure of this formula, so none was compared."], "values": {"formation_energy_eV_per_atom": -0.521, "energy_above_hull_meV_per_atom": 16, "cohesive_energy_eV_per_atom": 5.6, "band_gap_eV": 0.0, "states_at_fermi_level_per_eV_per_atom": 0.21, "unenhanced_sommerfeld_coefficient_mJ_per_K2_per_mol_of_atoms": 0.48, "density_g_per_cm3": 11.0, "volume_Å3_per_atom": 17.76, "magnetic_order": "none", "formation_energy_with_spin_orbit_eV_per_atom": -0.505, "band_gap_with_spin_orbit_eV": 0.0, "states_at_fermi_level_with_spin_orbit_per_eV_per_atom": 0.21, "dimensions_of_bonding": 3, "is_polar": false, "nearest_neighbours_Å": {"Ir–Ge": 2.4, "Y–Ir": 3.02}, "neighbours": {"Y": "4 Ir at 3.02 Å and 12 Ge (4 at 3.12, 4 at 3.30 and 4 at 3.59 Å)", "Ir": "6 Ge (1 at 2.40 and 5 at 2.53 Å), 2 Ir at 2.90 Å and 1 Y at 3.02 Å", "Ge1": "4 Ir at 2.53 Å, 4 Ge at 3.03 Å and 2 Y at 3.30 Å", "Ge2": "4 Ir (1 at 2.40 and 3 at 2.53 Å), 3 Ge (2 at 3.03 and 1 at 3.08 Å) and 2 Y at 3.12 and 3.59 Å"}, "lowest_mixture_of_other_formulas": [{"formula": "Ir4Ge5", "space_group": "P-4c2", "share_of_atoms": 0.511, "formation_energy_eV_per_atom": -0.355, "structure_is_from": "the Materials Project"}, {"formula": "Y2Ir3Ge5", "space_group": "Ibam", "share_of_atoms": 0.455, "formation_energy_eV_per_atom": -0.78, "structure_is_from": "the Materials Project"}, {"formula": "Ge", "share_of_atoms": 0.034}], "energy_above_that_mixture_meV_per_atom": 16}, "structure": {"cell": {"a": 6.606, "c": 8.952}, "sites": [["Y", "2a", 0, 0, 0], ["Ir", "8i", 0.1868, 0.1868, 0.4152], ["Ge", "4c", 0, 0.5, 0], ["Ge", "8i", 0.1648, 0.1648, 0.6968]], "relaxed_in": "r²SCAN", "before_relaxation": {"source": "a calculated one from the Alexandria database", "space_group": "I-42m", "cell": {"a": 6.657, "c": 9.057}, "sites": [["Y", "2a", 0, 0, 0], ["Ir", "8i", 0.1864, 0.1864, 0.4153], ["Ge", "4c", 0, 0.5, 0], ["Ge", "8i", 0.1654, 0.1654, 0.6974]]}}, "notes_on_the_results": {"notes": ["The relaxed crystal is itself among the listed phases, one from Alexandria.", "No lower state came from starting with parallel spins."]}, "run_times": {"relaxation_and_ground_state": ["The learned potential PET-MAD, first guess at the structure, which DFT may not use (11 atoms): 16 s on 4 vCPUs (AMD EPYC).", "Our DFT code, r²SCAN single point, 5 runs (11 atoms): from 14 s (192 k-points, light settings) to 29 s (8×8×8 k-mesh) on 4 vCPUs (AMD EPYC), summing to 1.7 min.", "Our DFT code, r²SCAN relaxation (11 atoms, 192 k-points, 5 steps): 10 s on 16 vCPUs (AMD EPYC).", "Our DFT code, r²SCAN single point with band energies (11 atoms, 6×6×6 k-mesh, bands at 106 k-points): 10 s on 16 vCPUs (AMD EPYC).", "Our DFT code, r²SCAN single point with density of states (11 atoms, 5×5×5 k-mesh, 10×10×10 k-mesh for the density of states): 28 s on 4 vCPUs (AMD EPYC).", "Our DFT code, r²SCAN+SOC single point with density of states (11 atoms, 5×5×5 k-mesh, 10×10×10 k-mesh for the density of states): 40 s on 16 vCPUs (AMD EPYC).", "Together these used 26 vCPU-minutes."]}}